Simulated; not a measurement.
{"formula": "Y2Co12B7", "space_group": "P-6", "property": "relaxed structure and formation energy", "method": {"name": "r²SCAN", "program": "dft", "known_error": "On magnetic metals in our tests, it missed measured formation enthalpies by 0.08 eV per atom and volumes by 2% on average. Its competing phases and elements may have used any of our builds. Put on one zero, their energies agreed within 0.13 meV per atom in nine of ten, but about one magnetic run in fifty ended in another state."}, "notes": ["A learned potential took the relaxation's first steps, and DFT finished it. No distortion of lower symmetry was looked for, except any that an order of spins or orbitals brings, so the crystal may be unstable against one.", "The hull is built from a list of measured and predicted phases of these elements, in the same method. Most of those were relaxed by a learned potential and then loosely by DFT, which in a few left the potential's cell as it was.", "In our tests the cohesive energies of 22 transition metals missed by 0.4 eV per atom on average, and a compound carries its elements' errors in proportion.", "The states at the Fermi level are averaged over about 0.1 eV.", "A label such as Y1 counts that element's sites, in the structure's order.", "The formation energy is relative to hcp Y (ferromagnetic in r²SCAN, unlike the real metal; the moments lower that metal by about 40 meV per Y atom), ferromagnetic fcc Co (lower in r²SCAN than its usual form) and α-rhombohedral B.", "Our list of phases has no other structure of this formula, so none was compared.", "r²SCAN puts the magnetic metals Cr, Fe and Co too low in energy beside many of their compounds, so one that has been made can seem unstable, most of all where that element is among its competing phases. In our tests, the formation energies of CoSb, Co₂P, Zr₂Co, HfCo₂, FeGe, FeSi and Cr₃Si lay about 0.1 to 0.2 eV per atom above measured ones, but those of Pt's alloys with Cr or Fe (CrPt₃, FePt, FePt₃ and Fe₃Pt) lay about as far below.", "r²SCAN can give a metal moments that are too large, or that the real one lacks, and can choose the wrong order."], "caution": "Some of these results are doubtful; see the notes after them.", "structure": {"cell": {"a": 8.396, "c": 3.381}, "sites": [["Y", "1a", 0, 0, 0], ["Y", "1d", "1/3", "2/3", 0.5], ["Co", "3j", 0.0898, 0.3875, 0], ["Co", "3j", 0.3965, 0.2179, 0], ["Co", "3k", 0.055, 0.7652, 0.5], ["Co", "3k", 0.55, 0.1236, 0.5], ["B", "1e", "2/3", "1/3", 0], ["B", "3j", 0.0709, 0.6337, 0], ["B", "3k", 0.2784, 0.0482, 0.5]], "relaxed_in": "r²SCAN", "before_relaxation": {"source": "a calculated one from the Alexandria database", "space_group": "P-6", "cell": {"a": 8.468, "c": 3.391}, "sites": [["Y", "1a", 0, 0, 0], ["Y", "1d", "1/3", "2/3", 0.5], ["Co", "3j", 0.0909, 0.3879, 0], ["Co", "3j", 0.3974, 0.2181, 0], ["Co", "3k", 0.054, 0.7652, 0.5], ["Co", "3k", 0.5489, 0.1216, 0.5], ["B", "1e", "2/3", "1/3", 0], ["B", "3j", 0.0699, 0.6322, 0], ["B", "3k", 0.2788, 0.0474, 0.5]]}}, "values": {"formation_energy_eV_per_atom": -0.2, "energy_above_hull_meV_per_atom": 146, "cohesive_energy_eV_per_atom": 5.36, "band_gap_eV": 0.0, "states_at_fermi_level_per_eV_per_atom": 0.64, "unenhanced_sommerfeld_coefficient_mJ_per_K2_per_mol_of_atoms": 1.51, "density_g_per_cm3": 7.73, "volume_Å3_per_atom": 9.83, "magnetic_order": "ferromagnetic", "kind_of_order_is_decided_in_this_method": false, "net_moment_μB_per_formula_unit": 2.07, "dimensions_of_bonding": 3, "is_polar": false, "nearest_neighbours_Å": {"Co–B": 1.97, "Y–B": 2.68}, "neighbours": {"Y1": "6 B at 2.75 Å, 12 Co (6 at 2.81, 3 at 2.89 and 3 at 2.95 Å) and 2 Y at 3.38 Å [YB₆ trigonal prism; 3 more B at 3.41 Å]", "Y2": "6 B at 2.68 Å, 9 Co (6 at 2.78 and 3 at 2.84 Å) and 2 Y at 3.38 Å [YB₆ trigonal prism; 3 more B at 3.46 Å]", "Co1 and Co3": "4 B at 2.06 to 2.23 Å, 5 Co at 2.28 to 2.60 Å and 3 Y at 2.78 to 2.95 Å [CoB₄ tetrahedron, angles 105 to 117°]", "Co2": "4 B (1 at 1.97, 1 at 1.98 and 2 at 2.11 Å), 7 Co at 2.28 to 2.48 Å and 1 Y at 2.89 Å [CoB₄ tetrahedron, angles 101 to 113°]", "Co4": "5 B (1 at 2.04, 2 at 2.28 and 2 at 2.39 Å) and 9 Co at 2.44 to 2.65 Å", "B1": "9 Co (3 at 1.97 and 6 at 2.28 Å)", "B2": "7 Co at 1.98 to 2.39 Å and 2 Y at 2.68 Å", "B3": "7 Co at 2.04 to 2.23 Å and 2 Y at 2.75 Å"}, "lowest_mixture_of_other_formulas": [{"formula": "YCo4B4", "space_group": "P4_2/n", "share_of_atoms": 0.643, "formation_energy_eV_per_atom": -0.441, "structure_is_by_analogy": true}, {"formula": "Co", "share_of_atoms": 0.238}, {"formula": "YCo2B2", "space_group": "I4/mmm", "share_of_atoms": 0.119, "formation_energy_eV_per_atom": -0.526, "structure_is_from": "the Materials Project"}], "energy_above_that_mixture_meV_per_atom": 146}, "notes_on_the_results": {"notes": ["Another state ties with parallel spins, which are shown by convention.", "The magnetic order is undecided, since the lowest states are too close to rank with confidence."]}, "run_times": {"relaxation_and_ground_state": ["The learned potential PET-OMat, first guess at the structure, which DFT may not use (21 atoms): 6 s on 4 vCPUs (AMD EPYC).", "r²SCAN single point, 2 runs (21 atoms): 27 s (300 k-points, light settings) and 70 s (63 k-points, spin-polarised) on 4 vCPUs (Intel Xeon).", "r²SCAN single point, 10 runs (spin-polarised): from 28 s (21 atoms, 300 k-points, light settings) to 11 min (42 atoms, 216 k-points, light settings) on 16 vCPUs (Intel Xeon), summing to 45 min.", "r²SCAN relaxation (21 atoms, 275 k-points, spin-polarised, 5 steps): 74 s on 16 vCPUs (Intel Xeon).", "r²SCAN single point, with its SCF unconverged (42 atoms, 216 k-points, spin-polarised, light settings): 34 min on 16 vCPUs (Intel Xeon).", "r²SCAN single point (42 atoms, 216 k-points, spin-polarised, light settings): 24 min on 32 vCPUs (Intel Xeon).", "r²SCAN single point with band energies (21 atoms, 540 k-points, bands at 144 k-points, spin-polarised): 95 s on 16 vCPUs (Intel Xeon).", "Together these used 35 vCPU-hours."]}}